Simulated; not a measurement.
{"formula": "C4H10Cl2S2Zn", "space_group": "P2_1/c", "property": "Bader charges", "method": {"name": "r²SCAN+rVV10, with Bader's analysis of the density", "program": "our DFT code", "known_error": "In our tests on over 100 crystals, our DFT code's and VASP's mean charges of an element differed by 0.01 e in the median, and by about 0.3 e at most, in perchlorates, where our DFT code's match a calculation with all the electrons."}, "notes": ["Sites are numbered by element in the order of the structure's list, and are given only where an element's atoms differ by 0.05 e or more.", "A Bader charge is not an oxidation state: in a salt it's usually smaller, and in an alloy it also counts how the atoms share the space.", "Our own script averages the atoms' charges, and gives any maximum of the density on a bond between two like atoms of a non-metal or metalloid to those atoms.", "The remaining notes are on the crystal's structure and ground state.", "In a crystal of molecules, the gap in r²SCAN+rVV10 was typically 35 to 45% narrower than by G₀W₀ in our tests."], "values": {"mean_charges_e": {"Zn": 1.06, "C": -0.13, "H": 0.08, "S": -0.02, "Cl": -0.68}, "charges_of_unlike_sites_e": {"C1": -0.1, "C2": -0.1, "C3": -0.16, "C4": -0.15}, "mean_basin_volumes_Å3": {"Zn": 12.7, "C": 9.8, "H": 6.2, "S": 22.4, "Cl": 33.1}}, "structure": {"cell": {"a": 7.18, "b": 17.217, "c": 8.995, "beta": 124.48}, "sites": [["Zn", "4e", 0.1549, 0.1076, 0.1517], ["C", "4e", 0.3242, 0.6326, 0.1821], ["C", "4e", 0.3362, 0.6468, 0.0212], ["C", "4e", 0.3816, 0.2213, 0.8425], ["C", "4e", 0.4585, 0.0244, 0.7322], ["H", "4e", 0.1583, 0.6095, 0.1374], ["H", "4e", 0.2088, 0.6896, 0.9324], ["H", "4e", 0.2347, 0.1938, 0.8271], ["H", "4e", 0.3003, 0.5943, 0.9411], ["H", "4e", 0.3041, 0.0454, 0.7146], ["H", "4e", 0.3474, 0.6867, 0.2539], ["H", "4e", 0.3618, 0.2226, 0.7134], ["H", "4e", 0.4336, 0.0172, 0.6018], ["H", "4e", 0.4014, 0.5641, 0.684], ["H", "4e", 0.4645, 0.6903, 0.5584], ["S", "4e", 0.3948, 0.182, 0.4261], ["S", "4e", 0.4662, 0.0667, 0.1477], ["Cl", "4e", 0.0087, 0.0117, 0.2177], ["Cl", "4e", 0.0617, 0.6923, 0.5625]], "relaxed_in": "r²SCAN+rVV10", "starting_structure": "a measured one from the Crystallography Open Database"}, "ground_state": {"method": "r²SCAN+rVV10", "program": "our DFT code", "energy_above_hull_meV_per_atom": 27, "magnetic_order": "none"}, "run_times": {"this_property": ["Our DFT code, r²SCAN+rVV10 single point with Bader charges (76 atoms, 60 k-points): 61 s on 16 vCPUs (Intel Xeon)."]}}